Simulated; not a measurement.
{"formula": "GaAlBr4", "space_group": "Pnna", "property": "spin–orbit splittings at the band edges", "method": {"name": "r²SCAN with spin–orbit coupling", "program": "dft", "known_error": "In our tests on 11 semiconductors with no atom heavier than tellurium, r²SCAN's split-off energies were typically 5% under the measured ones (in Carrier and Wei, arXiv:cond-mat/0403409), while its gaps are usually too narrow, and its spin splittings have had only one test against measurement (Sakano et al., arXiv:1205.3005)."}, "notes": ["The bands, and so the gap, were made self-consistent with spin–orbit coupling, with no atom moved.", "The crystal has an inversion, which with time reversal keeps every level twofold, so no band's spins are split.", "Coordinates of k are in the reciprocal axes of the conventional cell.", "The remaining notes are on the crystal's structure and ground state.", "The gap of a halide in r²SCAN+rVV10 is typically 25 to 35% too narrow, by our tests."], "values": {"r²SCAN_gap_without_the_coupling_eV": 4.16, "r²SCAN_gap_with_the_coupling_eV": 4.14, "valence_top_at": "near k = (0, 0.42, 0)", "conduction_bottom_at": "near k = (0.5, 0.13, 0.5)", "valence_spin_splitting_meV": 0, "valence_spin_splitting_coefficient_α_eV_Å": 0, "conduction_spin_splitting_meV": 0, "conduction_spin_splitting_coefficient_α_eV_Å": 0}, "structure": {"cell": {"a": 7.502, "b": 9.853, "c": 9.952}, "sites": [["Ga", "4d", 0.1395, 0.25, 0.25], ["Al", "4c", 0.25, 0, 0.6813], ["Br", "8e", 0.0034, 0.0443, 0.8138], ["Br", "8e", 0.1674, 0.6838, 0.9496]], "relaxed_in": "r²SCAN+rVV10", "starting_structure": "a guess, made by putting other elements into another crystal's structure, and relaxing or resizing it with learned potentials"}, "ground_state": {"method": "r²SCAN+rVV10", "program": "dft", "energy_above_hull_meV_per_atom": 5, "magnetic_order": "none"}, "notes_on_the_results": {"notes": ["Without the coupling, neither edge is a threefold level that lies clear of the other bands, so no split-off energy is given.", "The remaining notes are on the crystal's structure and ground state.", "The crystal's relaxation began in space group P2_1/c with 24 atoms in the primitive cell, and ended within 0.03 Å of the higher symmetry of space group Pnna.", "The crystal's strongest bonds, judged by their lengths, formed chains before its relaxation, and now form a three-dimensional network."]}, "run_times": {"this_property": ["r²SCAN single point (24 atoms, 16 k-points): 21 s on 4 vCPUs (Intel Xeon).", "r²SCAN single point (24 atoms, 54 k-points): 7 s on 16 vCPUs (AMD EPYC).", "r²SCAN single point with band energies, 3 runs (24 atoms, 16 k-points): from 12 s (bands at 48 k-points) to 21 s (bands at 28 k-points) on 16 vCPUs, summing to 48 s.", "r²SCAN+SOC single point with band energies (24 atoms, 16 k-points, with a search for the band edges over many further k-points): 57 s on 16 vCPUs (Intel Xeon).", "Together these used 31 vCPU-minutes."]}}